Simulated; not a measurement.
{"formula": "C5H6N6S4", "space_group": "P-1", "property": "spin–orbit splittings at the band edges", "method": {"name": "r²SCAN with spin–orbit coupling", "program": "dft", "known_error": "In our tests on 11 semiconductors with no atom heavier than tellurium, r²SCAN's split-off energies were typically 5% under the measured ones (in Carrier and Wei, arXiv:cond-mat/0403409), while its gaps are usually too narrow, and its spin splittings have had only one test against measurement (Sakano et al., arXiv:1205.3005)."}, "notes": ["The bands, and so the gap, were made self-consistent with spin–orbit coupling, with no atom moved.", "The crystal has an inversion, which with time reversal keeps every level twofold, so no band's spins are split.", "Coordinates of k are in the reciprocal axes of the conventional cell.", "The remaining notes are on the crystal's structure and ground state.", "In a crystal of molecules, the gap in r²SCAN+rVV10 was typically 35 to 45% narrower than by G₀W₀ in our tests."], "structure": {"cell": {"a": 5.373, "b": 7.089, "c": 13.403, "alpha": 82.73, "beta": 88.88, "gamma": 75.85}, "sites": [["C", "2i", 0.0946, 0.3148, 0.3279], ["C", "2i", 0.1324, 0.0621, 0.7641], ["C", "2i", 0.1437, 0.8043, 0.3784], ["C", "2i", 0.1693, 0.1853, 0.9492], ["C", "2i", 0.1799, 0.5013, 0.8089], ["H", "2i", 0.0382, 0.7578, 0.0587], ["H", "2i", 0.2128, 0.1286, 0.0282], ["H", "2i", 0.2244, 0.1739, 0.4644], ["H", "2i", 0.2828, 0.6837, 0.5178], ["H", "2i", 0.4405, 0.1256, 0.3648], ["H", "2i", 0.505, 0.6549, 0.4193], ["N", "2i", 0.0973, 0.1198, 0.5972], ["N", "2i", 0.1417, 0.5994, 0.6444], ["N", "2i", 0.2522, 0.0464, 0.679], ["N", "2i", 0.2776, 0.211, 0.3917], ["N", "2i", 0.2919, 0.4965, 0.7219], ["N", "2i", 0.3322, 0.7216, 0.4449], ["S", "2i", 0.1373, 0.3572, 0.1984], ["S", "2i", 0.194, 0.8281, 0.2493], ["S", "2i", 0.2776, 0.9736, 0.8813], ["S", "2i", 0.3266, 0.3858, 0.9227]], "relaxed_in": "r²SCAN+rVV10", "starting_structure": "a measured one from the Crystallography Open Database"}, "values": {"r²SCAN_gap_without_the_coupling_eV": 2.63, "r²SCAN_gap_with_the_coupling_eV": 2.63, "valence_top_at": "zone-boundary point k = (0, 0.5, 0)", "conduction_bottom_at": "zone-boundary point k = (0.5, 0, 0)", "valence_spin_splitting_meV": 0, "valence_spin_splitting_coefficient_α_eV_Å": 0, "conduction_spin_splitting_meV": 0, "conduction_spin_splitting_coefficient_α_eV_Å": 0}, "ground_state": {"method": "r²SCAN+rVV10", "program": "dft", "energy_above_hull_meV_per_atom": 240, "magnetic_order": "none"}, "notes_on_the_results": {"notes": ["Without the coupling, neither edge is a threefold level that lies clear of the other bands, so no split-off energy is given.", "The remaining notes are on the crystal's structure and ground state.", "Its volume ends 5% smaller than in the measured structure from which it began. The calculation leaves out thermal and zero-point expansion."]}, "run_times": {"this_property": ["r²SCAN single point, 2 runs (42 atoms): 7 s (24 k-points) and 14 s (100 k-points) on 16 vCPUs (AMD EPYC).", "r²SCAN single point with band energies, 2 runs (42 atoms, 24 k-points): 11 s (bands at 29 k-points) and 16 s (bands at 83 k-points) on 16 vCPUs (AMD EPYC).", "r²SCAN+SOC single point with band energies (42 atoms, 24 k-points, with a search for the band edges over many further k-points): 19 s on 16 vCPUs (AMD EPYC).", "Together these used 18 vCPU-minutes."]}}